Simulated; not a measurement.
{"formula": "C26H22Br2N2O2", "space_group": "P-1", "property": "effective masses", "method": {"name": "r²SCAN+rVV10 without spin–orbit coupling or phonons, as the bare bands' conductivity masses, averaged over each edge's carriers at 300 K", "program": "The DFT code and BoltzTraP2 26.3.1"}, "notes": ["A carrier's mass is the harmonic mean over directions.", "The distance to the next band is the least at one k-point, among the states within 0.1 eV of the edge.", "Coordinates of k are in the reciprocal axes of the conventional cell.", "The remaining notes are on the crystal's structure and ground state.", "In a crystal of molecules, the gap in r²SCAN+rVV10 was typically 35 to 45% narrower than by G₀W₀ in our tests."], "structure": {"cell": {"a": 7.279, "b": 9.46, "c": 9.459, "alpha": 118.47, "beta": 96.42, "gamma": 104.43}, "sites": [["C", "2i", 0.0222, 0.3427, 0.4469], ["C", "2i", 0.1482, 0.6498, 0.6271], ["C", "2i", 0.1712, 0.4917, 0.5747], ["C", "2i", 0.171, 0.353, 0.0839], ["C", "2i", 0.1821, 0.5186, 0.1882], ["C", "2i", 0.215, 0.1379, 0.8277], ["C", "2i", 0.2173, 0.306, 0.9308], ["C", "2i", 0.2396, 0.6406, 0.1435], ["C", "2i", 0.2646, 0.0923, 0.6802], ["C", "2i", 0.2725, 0.4284, 0.8811], ["C", "2i", 0.286, 0.6003, 0.9935], ["C", "2i", 0.3112, 0.2126, 0.6333], ["C", "2i", 0.3562, 0.4809, 0.6514], ["H", "2i", 0.0417, 0.2197, 0.4022], ["H", "2i", 0.131, 0.2565, 0.1168], ["H", "2i", 0.1478, 0.5564, 0.3068], ["H", "2i", 0.1773, 0.0496, 0.8709], ["H", "2i", 0.2645, 0.7657, 0.7256], ["H", "2i", 0.2492, 0.7721, 0.2253], ["H", "2i", 0.2709, 0.9664, 0.5996], ["H", "2i", 0.338, 0.831, 0.0401], ["H", "2i", 0.3448, 0.1795, 0.5147], ["H", "2i", 0.4244, 0.415, 0.5541], ["H", "2i", 0.4612, 0.6069, 0.7442], ["O", "2i", 0.3461, 0.7192, 0.9548], ["N", "2i", 0.3137, 0.3728, 0.7272], ["Br", "2i", 0.3112, 0.0681, 0.2095]], "relaxed_in": "r²SCAN+rVV10", "starting_structure": "a measured one from the Crystallography Open Database"}, "values": {"electron_mass_mₑ": 5.9, "electron_masses_by_direction_mₑ": {"at 12° from a": 2.7, "at 19° from the normal to the ab plane": 9.4, "at 16° from [01−1]": 34}, "electron_density_of_states_mass_mₑ": 6.7, "effective_density_of_conduction_states_at_300_K_per_cm3": 4.4e+20, "conduction_bottom_at": "zone-boundary point k = (0, 0.5, 0)", "distance_to_the_next_conduction_band_eV": 0.22, "hole_mass_mₑ": 10, "hole_masses_by_direction_mₑ": {"at 6° from [1−10]": 6.5, "at 14° from [110]": 9.0, "at 7° from the normal to the ab plane": 28}, "hole_density_of_states_mass_mₑ": 9.3, "effective_density_of_valence_states_at_300_K_per_cm3": 7.1e+20, "valence_top_at": "near k = (0.33, 0.2, −0.08)", "distance_to_the_next_valence_band_eV": 0.12}, "ground_state": {"method": "r²SCAN+rVV10", "program": "dft", "energy_above_hull_meV_per_atom": 205, "magnetic_order": "none"}, "notes_on_the_results": {"on_the_method": {"known_error": "We have no test on crystals of molecules or on bands as narrow as its electrons' and holes', whose masses depend strongly on the functional, and whose real carriers often hop as small polarons."}}, "run_times": {"this_property": ["r²SCAN+rVV10 single point with band energies, 6 runs (54 atoms, 24 k-points): from 5 s (bands at 2 k-points) to 1.8 min (bands at 320 k-points) on 16 vCPUs, summing to 3.9 min.", "BoltzTraP2, band interpolation and Boltzmann transport (54 atoms, 9 bands, 349 irreducible k-points): 6 s on 4 vCPUs (Intel Xeon).", "Together these used 63 vCPU-minutes."]}}